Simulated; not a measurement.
{"formula": "CaMgSi2O6", "space_group": "C2/c", "property": "self-trapping of a carrier as a small polaron", "of": {"carrier": "electron"}, "method": {"name": "r²SCAN supercell at one k-point, searched from several distortions in PBEsol, with the carrier's self-interaction avoided by taking its energy from an orbital of the distorted, neutral cell and its forces from a run with a twentieth of it", "program": "VASP 6.6.1, with our DFT code for the permittivities", "known_error": "In 34 cases in oxides and halides, of which only three were free holes, it agreed with measurement on whether a carrier traps itself."}, "notes": ["A starting distortion around a single atom was calculated for Ca and Mg, and for no other element.", "Only a few of the crystal's bonds and sites were distorted, so a trap elsewhere isn't ruled out.", "The remaining notes are on the crystal's structure and ground state.", "The gap in r²SCAN is typically 20 to 30% too narrow, by our tests."], "values": {"trapping_energy_eV": 0.0}, "structure": {"cell": {"a": 10.012, "b": 9.699, "c": 5.505, "beta": 110.84}, "sites": [["Ca", "4e", 0, 0.107, 0.25], ["Mg", "4e", 0, 0.7601, 0.25], ["Si", "8f", 0.1996, 0.417, 0.1987], ["O", "8f", 0.1143, 0.2751, 0.1114], ["O", "8f", 0.1272, 0.096, 0.6861], ["O", "8f", 0.1547, 0.4882, 0.4315]], "relaxed_in": "r²SCAN", "starting_structure": "a calculated one from the Materials Project"}, "ground_state": {"method": "r²SCAN", "program": "our DFT code", "energy_above_hull_meV_per_atom": 80, "magnetic_order": "none"}, "notes_on_the_results": {"notes": ["The supercell has 60 atoms, and its images lie 9.6 Å apart. In that cell, at one mean-value k-point, away from Γ, VASP relaxed three starting distortions with PBEsol, in which none bound the electron, and then the likeliest of them with r²SCAN. In r²SCAN, at that k-point, the undistorted cell's lowest empty orbital is 63% on O, 16% on Mg, 12% on Ca and 8% on Si, counting only what lies within spheres about the atoms, which would miss much of it if it is s-like.", "No self-trapped electron was found. From the likeliest starting structure it spread too far to count as localised in both functionals, even when the forces that it exerts on the atoms were artificially increased. So the trapping energy is given as 0. A large polaron, wider than the cell, isn't ruled out.", "The remaining notes are on the crystal's structure and ground state.", "The crystal lies 80 meV per atom above another structure of this formula, a measured one (COD 1000007) in space group C2/c too but with its atoms arranged differently."]}, "run_times": {"this_property": ["Our DFT code, r²SCAN single point (20 atoms, 36 k-points): 12 s on 4 vCPUs (AMD EPYC).", "Our DFT code, r²SCAN DFPT Γ-point phonons, permittivity and Born charges with their ground state (20 atoms, 36 k-points, further k-points of its own for the field's response): 26 s on 16 vCPUs (AMD EPYC)."]}}